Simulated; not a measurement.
{"formula": "Fr2HgPo2", "space_group": "C2/m", "property": "refractive index and optical absorption", "method": {"name": "r²SCAN+rVV10 by independent particles, moved to HSE06's gap, without excitons, local fields, phonons or spin–orbit coupling", "program": "dft", "known_error": "In our tests on 54 crystals with direct gaps over 1.2 eV, it missed the refractive index measured below the gap by 3% on average, while Abbe numbers were about a quarter too high, and absorption near the edge was often only half the measured."}, "notes": ["If p, d or f levels of Hg and Po form a band edge, spin–orbit coupling mixes them, which can shrink the spread between polarisations.", "The onsets share the error of HSE06's gap. We have no test against measurement on compounds of Po or At, and in our tests on 56 of Tl, Pb or Bi, HSE06 without spin–orbit coupling missed the measured gap by 0.5 eV on average, and was usually too wide.", "The remaining notes are on the crystal's structure and ground state.", "Nearly all the compounds of Fr and Po from which the hull is built are copies of like elements' compounds, so a missing competing phase is likelier than usual.", "Without spin–orbit coupling, the gap in r²SCAN+rVV10 of a compound of Pb, Bi or Po can be far wider than the real one, as it is in PbTe and Bi₂Te₃.", "With spin–orbit coupling a gap in r²SCAN+rVV10 is usually too narrow, so it needn't be nearer the real one than the gap without."], "caution": "Some of these results are doubtful; see the notes after them.", "values": {"refractive_index_at_long_wavelengths": 2.41, "electronic_permittivity": 5.83, "refractive_index_at_589_nm": 2.9, "refractive_index_at_589_nm_by_polarisation": {"at 23° from c": 2.42, "along b": 2.62, "at 40° from a": 3.54}, "birefringence_at_long_wavelengths": 0.683, "birefringence_at_589_nm": 1.117, "abbe_number": null, "onset_of_direct_absorption_at_1_per_μm_eV": 1.97, "onset_above_band_gap_eV": 0.47, "onset_of_direct_absorption_at_10_per_μm_eV": 2.48, "direct_absorption_at_589_nm_per_μm": 2.4, "efficiency_of_an_ideal_solar_cell_0.5_μm_thick_by_direct_absorption_percent": 17.1}, "structure": {"cell": {"a": 16.672, "b": 6.241, "c": 5.166, "beta": 106.86}, "sites": [["Fr", "4i", 0.3533, 0, 0.118], ["Hg", "2a", 0, 0, 0], ["Po", "4i", 0.1487, 0, 0.3925]], "relaxed_in": "r²SCAN+rVV10", "starting_structure": "a guess, made by putting other elements into another crystal's structure, with its cell estimated from like compounds, by learned potentials and a fit to DFT's volumes"}, "ground_state": {"method": "r²SCAN+rVV10", "program": "dft", "energy_above_hull_meV_per_atom": 24, "magnetic_order": "none"}, "notes_on_the_results": {"notes": ["Every transition is moved up by 0.33 eV, which makes the least direct gap 1.86 eV, as in HSE06. The band gap in HSE06 is 1.50 eV, and without phonons nothing is absorbed between the two.", "The transition across r²SCAN+rVV10's least direct gap, at Γ, is allowed: its Kane energy 2|p|²/m is 1.30 eV, as a mean over polarisations. That is summed over the 2 transitions within about 0.03 eV of the lowest.", "Some polarisation reaches 1 per μm at 1.87 eV, and at 2.34 eV all of them do, a spread of 0.47 eV. The first polarisation lies at 32° from a and the last at 28° from c, 70° apart.", "Up to 9 eV, the mean ε₂, smoothed by 0.1 eV, has peaks of 8.8 at 4.0 eV and 3.9 at 6.8 eV.", "Light of 589 nm lies above the direct gap, so the index there is the real part of a complex one, which we haven't tested and which can change fast with the wavelength. The mean index rises by 0.3602 from 656 to 486 nm, for an Abbe number of 5.3, which doesn't count, since the crystal absorbs at or near those wavelengths.", "Sunlight (AM1.5G) offers 29.0 mA/cm² above the band gap of 1.50 eV, of which a film 500 nm thick on a mirror, with no reflection at its front, absorbs 15.7 by direct transitions. With only the radiative loss of a perfect absorber with that gap, a film's efficiency would be 17.1%. With so indirect a gap a real film also absorbs with a phonon's help, as silicon does, and could be far more efficient.", "Spin–orbit coupling, which is left out, narrows the least direct gap by 0.58 eV, and may move the onsets by as much. The absorption at 589 nm could then be much stronger. A solar cell's efficiency could be far from this one."]}, "run_times": {"this_property": ["HSE06 single point with band energies (5 atoms, 75 k-points, bands at 4 k-points): 25 s on 32 vCPUs (Intel Xeon).", "r²SCAN+rVV10 single point with independent-particle optics, 2 runs (5 atoms, 75 k-points): 45 s (1 k-point for the optics, 14 empty bands) and 11 min (42 empty bands, k·p interpolation between the k-points) on 4 vCPUs (Intel Xeon).", "Together these used 59 vCPU-minutes."]}}